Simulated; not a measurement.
{"formula": "PrPd2Si2", "space_group": "I4/mmm", "property": "plasma frequency and Fermi velocity", "method": {"name": "r²SCAN", "program": "Our DFT code and BoltzTraP2 26.3.1", "known_error": "In our tests on 28 metals, its plasma frequencies missed the measured ones by 13% in the median and were mostly too high, most of all in the magnets Fe and FeSn, at 1.7 and 2.6 times the measured."}, "notes": ["BoltzTraP2 interpolated the bands from 210 irreducible k-points. The sums over the Fermi surface are at 300 K, without spin–orbit coupling. The plasma frequency is Drude's, unscreened. All electrons are taken to have one mean free path λ, which isn't calculated. Correlations that make electrons heavier are left out.", "The remaining notes are on the crystal's structure and ground state.", "Pr is calculated as trivalent, with its 4f electrons held in the core, so their moment and levels are left out. Its PAW file is pslibrary's, regenerated with an added f projector that was set by agreement with VASP."], "values": {"plasma_frequency_eV": 5.52, "rms_fermi_velocity_1e5_m_per_s": 7.07, "resistivity_times_mean_free_path_1e-16_ohm_m2": 11.7, "lowest_plasma_frequency_eV": 4.78, "highest_plasma_frequency_eV": 6.76, "resistivity_times_mean_free_path_along_best_axis_1e-16_ohm_m2": 8.21, "resistivity_times_mean_free_path_along_worst_axis_1e-16_ohm_m2": 14.9}, "structure": {"cell": {"a": 4.245, "c": 9.927}, "sites": [["Pr", "2a", 0, 0, 0], ["Pd", "4d", 0, 0.5, 0.25], ["Si", "4e", 0, 0, 0.3793]], "relaxed_in": "r²SCAN", "starting_structure": "a calculated one from the Materials Project"}, "ground_state": {"method": "r²SCAN", "program": "our DFT code", "energy_above_hull_meV_per_atom": 0, "magnetic_order_without_4f_moments": "none"}, "notes_on_the_results": {"notes": ["The plasma frequency is 4.78 eV in the ab plane and 6.76 along c, with a root mean square of 5.52.", "The resistivity times λ is 14.9 × 10⁻¹⁶ Ω m² in the ab plane and 8.21 along c, with a harmonic mean of 11.7."]}, "run_times": {"this_property": ["Our DFT code, r²SCAN single point with band energies, 3 runs (5 atoms, 512 k-points): from 9 s (bands at 89 k-points) to 16 s (bands at 320 k-points) on 4 vCPUs, summing to 40 s.", "BoltzTraP2, band interpolation and Boltzmann transport, 2 runs (5 atoms, 4 bands): 10 s (210 irreducible k-points) and 11 s (89 irreducible k-points) on 4 vCPUs (AMD EPYC).", "Together these used 4.1 vCPU-minutes."]}}